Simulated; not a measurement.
{"formula": "C5H12N2S", "space_group": "C2/c", "property": "effective masses", "method": {"name": "r²SCAN+rVV10 without spin–orbit coupling or phonons, as the bare bands' conductivity masses, averaged over each edge's carriers at 300 K", "program": "The DFT code and BoltzTraP2 26.3.1", "known_error": "We have no test on crystals of molecules or on bands as narrow as its electrons', whose masses depend strongly on the functional, and whose real carriers often hop as small polarons."}, "notes": ["A carrier's mass is the harmonic mean over directions.", "The distance to the next band is the least at one k-point, among the states within 0.1 eV of the edge.", "Coordinates of k are in the reciprocal axes of the conventional cell.", "The remaining notes are on the crystal's structure and ground state.", "In a crystal of molecules, the gap in r²SCAN+rVV10 was typically 35 to 45% narrower than by G₀W₀ in our tests."], "values": {"electron_mass_mₑ": 3.5, "electron_masses_by_direction_mₑ": {"at 19° from [10−1]": 2.2, "at 19° from [101]": 3.2, "along b": 10}, "electron_density_of_states_mass_mₑ": 6.2, "effective_density_of_conduction_states_at_300_K_per_cm3": 3.8e+20, "conduction_bottom_at": "near k = (0.46, 0, −0.34)", "distance_to_the_next_conduction_band_eV": 0.07, "hole_mass_mₑ": 1.7, "hole_masses_by_direction_mₑ": {"along b": 1.0, "at 4° from [101]": 1.5, "at 25° from a": 8.9}, "hole_density_of_states_mass_mₑ": 2.5, "effective_density_of_valence_states_at_300_K_per_cm3": 1e+20, "valence_top_at": "Γ", "distance_to_the_next_valence_band_eV": 0.17}, "structure": {"cell": {"a": 5.273, "b": 11.979, "c": 10.82, "beta": 95.93}, "sites": [["C", "4e", 0, 0.036, 0.25], ["C", "8f", 0.0133, 0.2005, 0.114], ["C", "8f", 0.1901, 0.4533, 0.9037], ["H", "8f", 0.026, 0.1886, 0.4866], ["H", "8f", 0.049, 0.3892, 0.9189], ["H", "8f", 0.0971, 0.477, 0.3531], ["H", "8f", 0.1468, 0.2699, 0.1319], ["H", "8f", 0.1628, 0.2211, 0.347], ["H", "8f", 0.2247, 0.0179, 0.0052], ["N", "8f", 0.1199, 0.0963, 0.1671], ["S", "4e", 0, 0.8947, 0.25]], "relaxed_in": "r²SCAN+rVV10", "starting_structure": "a measured one from the Crystallography Open Database"}, "ground_state": {"method": "r²SCAN+rVV10", "program": "dft", "energy_above_hull_meV_per_atom": 147, "magnetic_order": "none"}, "notes_on_the_results": {"notes": ["The remaining notes are on the crystal's structure and ground state.", "Another structure of this formula, in space group P2_1/c, made of separate C₅H₁₂N₂S molecules whose atoms are bonded differently, lies 54 meV per atom below the crystal."]}, "run_times": {"this_property": ["r²SCAN+rVV10 single point with band energies, 7 runs (40 atoms, 30 k-points): from 5 s (bands at 1 k-point) to 25 s (bands at 53 k-points) on 16 vCPUs, summing to 92 s.", "BoltzTraP2, band interpolation and Boltzmann transport (40 atoms, 4 bands, 598 irreducible k-points): 26 s on 4 vCPUs (AMD EPYC).", "Together these used 26 vCPU-minutes."]}}